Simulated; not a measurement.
{"formula": "Sr4FeSnO8", "space_group": "P4/mmm", "property": "orbital make-up of the electronic states", "method": {"name": "r²SCAN+U (U = 2.5 eV on Fe), with Löwdin's projections of the states", "program": "our DFT code", "known_error": "In our tests on eleven compounds of Cr to Ni, VASP's U, which acts on other orbitals than our DFT code's, gave the d states 1 to 9 points more of the valence edge, in one made the lowest empty state another band's, and moved the d states' centre up by up to 0.4 eV and the anion's p down by up to 0.6 in the five where those were compared, while another choice of orbitals often changes a share by 10 to 60% of itself."}, "notes": ["Our DFT code projects the states on free atoms' orbitals, made orthogonal by Löwdin's method, and our own script averages over energy, so counts and shares are approximate.", "A shell's centre is the mean energy of the middle 80% of its filled states, over all its element's atoms, and its marks are the means around their 10% and 90% points. Its count includes its share of the bonds, so a formally empty shell has one too.", "What a shell has below the lowest energy that is counted, as in the 2s bands of N, O and F, is left out, so its count can be short.", "Energies are from the Fermi level, and states are counted down to −12 eV, or −17 for Sn 5s. A shell may have gaps between its marks, so its centre is a mean and needn't be a level. Weight in a distant band can pull a mark far out, and the centre too.", "The U lowers the filled states of the shell that it acts on and raises the empty ones, so these figures depend on its size.", "Densities of states are of both spins, and are converged to about 5%, except beside narrow peaks and in dips. Those at the Fermi level are averaged over about 0.1 eV, so beside a steep edge they take in its tail.", "The rest of the states lies in shells that aren't named, such as most elements' outer s, or in no orbital, as between the atoms. Most metals' empty p shells aren't projected on, so their neighbours' counts and shares take in part of that weight.", "The empty d shell of Sr is projected on for the shares, and not for the counts.", "The d shell of Sr is wide enough to take in part of the neighbours' states, so its weight at the Fermi level can be too high.", "These states are calculated without spin–orbit coupling, which would split Sn 5p.", "The remaining notes are on the crystal's structure and ground state.", "r²SCAN+U can choose the wrong magnetic order, or give one to a crystal that really has none."], "caution": "The crystal's structure or ground state is in some doubt; see the notes after the results.", "values": {"filled_shells": {"Fe 3d": {"electrons_per_atom": 5.6, "centre_eV": -6.24, "lower_mark_eV": -7.4, "upper_mark_eV": -2.8}, "Sn 5s": {"electrons_per_atom": 0.6, "centre_eV": -7.52, "lower_mark_eV": -9.5, "upper_mark_eV": -4.2}, "Sn 5p": {"electrons_per_atom": 0.9, "centre_eV": -4.77, "lower_mark_eV": -7.0, "upper_mark_eV": -2.8}, "O 2p": {"electrons_per_atom": 5.2, "centre_eV": -2.57, "lower_mark_eV": -5.1, "upper_mark_eV": -1.3}}, "states_at_the_fermi_level_per_eV_per_atom": 0.042, "mean_states_per_eV_per_atom_in_ranges_from_the_fermi_level": {"−1.5 to 0 eV": 0.36, "−0.3 to 0 eV": 0.039, "0 to 0.3 eV": 0.046, "0 to 1.5 eV": 0.06}, "shares_at_the_fermi_level_percent": {"O 2p": 72, "Fe 3d": 21, "Sr 4d": 2, "the rest": 5}, "states_at_the_fermi_level_per_eV_per_atom_of_its_element": {"Sr 4d": 0.003, "Fe 3d": 0.12, "Sn 5s": 0.0, "Sn 5p": 0.0, "O 2p": 0.052}}, "structure": {"cell": {"a": 3.973, "c": 12.486}, "sites": [["Sr", "2g", 0, 0, 0.3483], ["Sr", "2h", 0.5, 0.5, 0.1374], ["Fe", "1a", 0, 0, 0], ["Sn", "1d", 0.5, 0.5, 0.5], ["O", "2e", 0, 0.5, 0.5], ["O", "2f", 0, 0.5, 0], ["O", "2g", 0, 0, 0.153], ["O", "2h", 0.5, 0.5, 0.3332]], "relaxed_in": "r²SCAN+U (U = 2.5 eV on Fe)", "starting_structure": "a calculated one, made by putting other elements into a structure from the Materials Project or the Crystallography Open Database and relaxing it with the learned potential PET-OMat"}, "ground_state": {"method": "r²SCAN+U", "program": "our DFT code", "energy_above_hull_meV_per_atom": 17, "magnetic_order": "ferromagnetic", "kind_of_order_is_decided_in_this_method": false}, "notes_on_the_results": {"notes": ["Within 1.5 eV of the Fermi level the density of states, per eV and atom and averaged over about 0.1 eV, is highest (1.57) at the lower end of that range. Within 1.5 eV of the Fermi level it is lowest (0.029) at +1.20 eV.", "The remaining notes are on the crystal's structure and ground state.", "The magnetic order is undecided, since the lowest states are too close to rank with confidence.", "The Fe ions lie on a symmetry axis and, by a rough count from the net moment, may have their d level partly filled, and no run started from a Jahn–Teller distortion that alternates from ion to ion. So r²SCAN+U could have missed a gap that needs such a distortion, or an order of the orbitals or charges.", "The electrons with a U may settle in several states, and this is the lowest that a search found in this cell.", "The crystal comes out as a metal with its U, which suits insulators: a U favours moments, and an order of charges or orbitals that would open a gap can be missed."]}, "run_times": {"this_property": ["Our DFT code, r²SCAN+U single point with density of states, 2 runs (14 atoms, 243 k-points, 1,734-point k-mesh for the density of states, spin-polarised): 37 to 40 s each on 16 vCPUs (AMD EPYC).", "Of these, the runs added for the analysis of the shells (methods run: r²SCAN+U) used 11 vCPU-minutes.", "Of these, the runs added for the analysis of the Fermi level (methods run: r²SCAN+U) used 9.9 vCPU-minutes.", "A calculation may also rest on runs that weren't added for it."]}}